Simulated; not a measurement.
{"formula": "Sr3Ag4In4", "space_group": "Immm", "property": "plasma frequency and Fermi velocity", "method": {"name": "r²SCAN", "program": "The DFT code and BoltzTraP2 26.3.1", "known_error": "In our tests on 28 metals, its plasma frequencies missed the measured ones by 13% in the median and were mostly too high, most of all in the magnets Fe and FeSn, at 1.7 and 2.6 times the measured."}, "notes": ["BoltzTraP2 interpolated the bands from 308 irreducible k-points. The sums over the Fermi surface are at 300 K, without spin–orbit coupling. The plasma frequency is Drude's, unscreened. All electrons are taken to have one mean free path λ, which isn't calculated. Correlations that make electrons heavier are left out."], "values": {"plasma_frequency_eV": 3.73, "rms_fermi_velocity_1e5_m_per_s": 6.04, "resistivity_times_mean_free_path_1e-16_ohm_m2": 23.3, "lowest_plasma_frequency_eV": 3.28, "highest_plasma_frequency_eV": 3.98, "resistivity_times_mean_free_path_along_best_axis_1e-16_ohm_m2": 20.6, "resistivity_times_mean_free_path_along_worst_axis_1e-16_ohm_m2": 29.4}, "structure": {"cell": {"a": 4.697, "b": 7.832, "c": 15.77}, "sites": [["Sr", "2a", 0, 0, 0], ["Sr", "4j", 0.5, 0, 0.3722], ["Ag", "4h", 0, 0.1837, 0.5], ["Ag", "4i", 0, 0, 0.2169], ["In", "8l", 0, 0.3057, 0.3293]], "relaxed_in": "r²SCAN", "starting_structure": "a calculated one from the Alexandria database"}, "ground_state": {"method": "r²SCAN", "program": "dft", "energy_above_hull_meV_per_atom": 41, "magnetic_order": "none"}, "notes_on_the_results": {"notes": ["The plasma frequency is 3.98 eV along a, 3.88 along b and 3.28 along c, with a root mean square of 3.73. On their own k-mesh, these sums have 0.38 states per eV and atom at the Fermi level.", "The resistivity times λ is 20.6 × 10⁻¹⁶ Ω m² along a, 21.7 along b and 29.4 along c, with a harmonic mean of 23.3."]}, "run_times": {"this_property": ["r²SCAN single point with band energies, 5 runs (11 atoms, 160 k-points): from 11 s (bands at 51 k-points) to 36 s (bands at 320 k-points) on 16 vCPUs, summing to 2.0 min.", "BoltzTraP2, band interpolation and Boltzmann transport, 3 runs (11 atoms, 8 bands): from 4 s (51 irreducible k-points) to 7 s (308 irreducible k-points) on 4 vCPUs (AMD EPYC), summing to 17 s.", "Together these used 34 vCPU-minutes."]}}